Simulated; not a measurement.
{"material": "amorphous As₃₁Ge₇Se₆₂", "family": "selector and phase-change alloys", "design": {"base": "Se", "second": "Ge", "second_percent": 7, "third": "As", "third_percent": 31, "fourth": null, "fourth_percent": 0}, "nominal_atomic_percent": {"As": 31.0, "Ge": 7.0, "Se": 62.0}, "method": "One cell of this glass, which learned potentials quenched from the melt and DFT then relaxed. One cell's values scatter about the glass's. The melts were cooled under a load, which was chosen to bring six trial glasses near their measured densities. So fast a quench leaves more disorder than a real glass has, and the composition may really crystallise or unmix. VASP then calculated the cells in r²SCAN+rVV10 at one k-point, without spin. A cell counts as relaxed if no force is over 0.15 eV/Å. A learned potential proposes how the ions follow a strain or a field, and directions in which it slides are pinned. That can leave one cell's modulus a fifth too high. The moduli are Voigt's averages, an upper bound. Neighbours are counted within 0.4 Å of the sum of their covalent radii but not across four-membered rings, and their means are over the atoms. The mean bond length averages each kind of bond's median. The formation energy is from the elements' crystals and molecules, whose runs had their own cutoff and k-meshes, with no correction. The electrons' responses are plain r²SCAN's. The spectrum is of independent electrons on a finer mesh, with the empty bands raised by HSE06's shift. Tauc's line is fitted where α is 100,000 to 400,000 per cm. The index is at 1550 nm, from that spectrum alone. The index leaves out the defects' absorption, below the Tauc gap or under 0.25 eV in r²SCAN. A nearly gapless cell's index can be a fifth from the others'.", "check_against_measurements": {"summary": "Against measurements on chalcogenide films and glasses, this method's mean error, and its root-mean-square error in a change, were: density 3% low and 4% (32 cases, and 1 with no value); Young's modulus 14% low and 20% (32 cases); index 7% high and 11% (18 cases); dielectric constant κ 4% high and 24% (8 cases, and 2 with no value); Tauc gap 22% low and 29% (27 cases). Over amorphous materials of all sorts, they were 1% high and 2% for 50 bond lengths, and 1% high and 13% for 53 coordination numbers. Between like materials the Tauc gap did no better than predicting no change. There were too few cases to judge dielectric constant κ. No formation energy or thermal conductivity was compared.", "properties": {"density": {"bar": "met", "least_change_taken_as_resolved": "10%"}, "Young's modulus": {"bar": "missed, with an error in a change of 20%, against a bar of 13% and 44% for predicting no change", "least_change_taken_as_resolved": "22%"}, "refractive index": {"bar": "missed, with an error in a change of 11%, against a bar of 3.5% and 22% for predicting no change", "least_change_taken_as_resolved": "13%"}, "mean bond length": {"bar": "missed, with an error in a change of 2.7% among films, against a bar of 2% and 22% for predicting no change", "least_change_taken_as_resolved": "4%"}, "mean coordination number": {"bar": "missed, with an error in a change of 13% (15% among films), against a bar of 10% and 69% for predicting no change", "least_change_taken_as_resolved": "17%"}}, "failed": {"Tauc gap, between like materials": "an error in a change of 29%, against a bar of 9% and 24% for predicting no change"}}, "atoms_in_the_cell": {"As": 30, "Ge": 7, "Se": 60}, "density_g_per_cm3": 4.327, "youngs_modulus_gpa": 12.665, "mean_coordination": 2.454, "mean_bond_length_angstrom": 2.416, "formation_energy_ev_per_atom": -0.078, "static_dielectric_constant": 9.222, "refractive_index": 2.701, "tauc_gap_ev": 1.812, "bulk_modulus_gpa": 11.944, "shear_modulus_gpa": 4.786, "electronic_dielectric_constant": 6.885, "hse06_gap_between_levels_at_gamma_ev": 1.716, "failures": [], "structure_from_the_learned_potential": {"cubic_cell_side_angstrom": 14.272, "positions_angstrom": {"As": [[6.698, 1.09, 11.76], [11.34, 11.106, 0.381], [1.754, 12.338, 1.279], [1.226, 5.349, 12.042], [7.764, 12.773, 7.635], [9.389, 5.817, 1.67], [2.643, 9.728, 6.386], [4.18, 6.294, 3.923], [6.636, 5.852, 9.79], [6.603, 4.417, 6.586], [10.056, 0.571, 12.559], [10.939, 12.41, 9.18], [12.613, 13.85, 2.921], [3.004, 3.676, 5.569], [6.866, 11.804, 11.295], [5.051, 10.51, 12.404], [7.647, 8.676, 13.194], [8.263, 4.966, 3.709], [3.936, 12.806, 6.115], [2.413, 8.112, 9.697], [0.51, 8.472, 5.81], [9.573, 10.227, 3.289], [7.92, 4.412, 12.894], [12.173, 3.561, 2.392], [2.958, 13.8, 12.241], [12.168, 6.677, 11.094], [12.742, 2.813, 6.54], [12.898, 1.21, 9.377], [13.337, 7.857, 0.016], [3.905, 1.179, 1.192]], "Ge": [[8.34, 7.108, 4.902], [9.435, 13.914, 2.922], [11.507, 5.713, 5.108], [2.485, 8.855, 2.615], [13.844, 10.142, 8.604], [2.228, 13.139, 8.745], [6.832, 0.21, 5.129]], "Se": [[0.905, 7.649, 12.678], [4.086, 13.065, 1.173], [13.255, 0.954, 13.052], [5.752, 8.321, 11.693], [9.945, 3.915, 5.043], [8.824, 0.894, 10.528], [8.213, 0.812, 6.944], [11.146, 2.521, 8.329], [8.386, 11.955, 2.075], [3.746, 8.019, 7.678], [10.345, 5.435, 10.119], [0.156, 7.832, 8.828], [2.774, 5.764, 10.217], [0.968, 12.879, 13.32], [12.876, 11.555, 2.232], [11.543, 2.463, 12.261], [0.313, 2.293, 7.988], [7.64, 3.957, 8.715], [6.138, 10.079, 0.223], [10.106, 3.59, 1.162], [7.206, 5.618, 0.588], [11.013, 0.45, 1.329], [12.027, 13.429, 12.019], [13.815, 3.701, 0.554], [10.388, 9.084, 1.315], [4.539, 3.873, 3.706], [1.796, 1.256, 2.392], [5.839, 4.688, 11.772], [2.376, 10.111, 0.607], [0.284, 8.798, 3.433], [13.487, 10.495, 6.303], [7.646, 1.188, 3.138], [3.956, 9.587, 4.351], [11.628, 6.385, 13.43], [12.403, 5.903, 2.909], [3.24, 1.708, 13.172], [12.782, 13.446, 8.007], [1.762, 0.555, 10.372], [8.731, 10.463, 11.933], [1.463, 11.104, 9.715], [12.862, 9.948, 13.185], [9.758, 11.499, 7.288], [7.388, 2.201, 13.776], [10.962, 13.722, 4.713], [4.418, 4.075, 7.495], [6.699, 6.862, 6.601], [13.562, 4.77, 10.682], [6.825, 13.376, 13.11], [10.483, 7.734, 5.763], [2.067, 5.847, 4.99], [7.536, 8.915, 3.571], [1.367, 3.534, 2.026], [8.628, 7.049, 10.512], [4.544, 0.721, 5.238], [4.571, 12.845, 8.471], [13.2, 5.18, 6.653], [6.997, 12.108, 5.424], [1.648, 13.575, 6.514], [3.346, 6.829, 1.723], [11.877, 10.305, 9.877]]}}, "structure_relaxed_by_dft": {"cubic_cell_side_angstrom": 14.222, "positions_angstrom": {"As": [[6.775, 1.119, 11.552], [11.23, 11.157, 0.322], [1.826, 12.269, 1.361], [1.234, 5.385, 12.082], [7.69, 12.842, 7.657], [9.379, 5.883, 1.688], [2.556, 9.58, 6.313], [4.201, 6.2, 3.907], [6.685, 5.849, 9.685], [6.605, 4.394, 6.552], [10.014, 0.408, 12.526], [10.84, 12.167, 9.247], [12.55, 13.881, 2.941], [2.956, 3.672, 5.633], [6.924, 11.736, 11.174], [5.106, 10.452, 12.316], [7.757, 8.692, 13.173], [8.253, 5.006, 3.72], [3.813, 12.707, 6.102], [2.426, 8.137, 9.656], [0.407, 8.347, 5.672], [9.561, 10.243, 3.293], [8.001, 4.456, 12.79], [12.157, 3.565, 2.27], [3.026, 13.745, 12.319], [12.125, 6.645, 10.999], [12.733, 2.737, 6.578], [12.728, 1.126, 9.461], [13.123, 7.87, 0.005], [3.872, 1.222, 1.28]], "Ge": [[8.388, 7.116, 4.943], [9.356, 13.972, 2.923], [11.54, 5.665, 5.08], [2.525, 8.773, 2.561], [13.747, 10.025, 8.523], [2.158, 12.945, 8.852], [6.706, 0.231, 5.085]], "Se": [[0.812, 7.678, 12.653], [4.134, 13.061, 1.252], [13.235, 0.975, 13.087], [5.868, 8.262, 11.675], [9.94, 3.896, 5.001], [8.9, 0.75, 10.385], [8.195, 0.89, 6.785], [11.068, 2.485, 8.325], [8.385, 11.971, 2.066], [3.784, 7.973, 7.645], [10.346, 5.466, 9.853], [0.238, 7.75, 8.667], [2.812, 5.822, 10.264], [1.001, 12.911, 13.395], [12.848, 11.644, 2.107], [11.415, 2.365, 12.284], [0.26, 2.197, 8.129], [7.703, 3.929, 8.651], [6.207, 10.103, 0.192], [10.026, 3.647, 1.132], [7.229, 5.638, 0.528], [10.964, 0.559, 1.352], [12.076, 13.309, 12.06], [13.791, 3.764, 0.42], [10.309, 9.111, 1.281], [4.482, 3.757, 3.751], [1.676, 1.264, 2.334], [5.904, 4.729, 11.708], [2.49, 10.089, 0.586], [0.303, 8.854, 3.295], [13.496, 10.481, 6.222], [7.466, 1.188, 3.055], [3.96, 9.468, 4.351], [11.404, 6.453, 13.307], [12.405, 5.896, 2.866], [3.34, 1.733, 13.182], [12.586, 13.313, 8.03], [1.946, 0.547, 10.393], [8.837, 10.494, 11.846], [0.991, 11.213, 9.996], [12.757, 9.977, 13.108], [9.586, 11.455, 7.309], [7.536, 2.177, 13.581], [10.866, 13.734, 4.72], [4.429, 4.086, 7.514], [6.73, 6.856, 6.626], [13.503, 4.679, 10.824], [6.697, 13.358, 12.932], [10.568, 7.73, 5.718], [2.045, 5.824, 4.936], [7.549, 8.907, 3.597], [1.326, 3.557, 1.98], [8.659, 7.108, 10.348], [4.428, 0.738, 5.388], [4.439, 12.398, 8.442], [13.194, 5.106, 6.68], [6.828, 12.094, 5.485], [1.561, 13.527, 6.664], [3.438, 6.76, 1.675], [11.686, 9.931, 9.628]]}}, "run_times": ["melt and quench on a learned NEP in LAMMPS, and an anneal on PET-MAD-S 1.6, 6 runs (97 to 103 atoms): 962 to 1,204 s each on 4 vCPUs (AMD EPYC).", "r²SCAN+rVV10 relaxation in VASP, 6 runs (97 to 103 atoms): 338 to 2,059 s each on 16 vCPUs (AMD EPYC, Intel Xeon).", "r²SCAN response to a field in VASP, 3 runs (97 to 103 atoms): 1,924 to 2,221 s each on 16 vCPUs (AMD EPYC).", "r²SCAN+rVV10 force constants in VASP, 3 runs (97 to 103 atoms): 623 to 810 s each on 16 vCPUs (AMD EPYC).", "r²SCAN+rVV10 elastic constants in VASP, 6 runs (97 to 103 atoms): 847 to 1,156 s each on 16 vCPUs (AMD EPYC, Intel Xeon).", "HSE06 levels in VASP, 4 runs (97 to 103 atoms): 161 to 304 s each on 16 vCPUs (AMD EPYC, Intel Xeon).", "r²SCAN optical spectrum in VASP, 4 runs (97 to 103 atoms): 365 to 604 s each on 16 vCPUs (AMD EPYC, Intel Xeon).", "r²SCAN response to a field in VASP, with no result: 161 s on 16 vCPUs (AMD EPYC)."]}